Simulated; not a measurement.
{"formula": "Ca2WO5", "space_group": "Pnma", "property": "orbital make-up of the electronic states", "method": {"name": "r²SCAN, with Löwdin's projections of the states", "program": "our DFT code", "known_error": "In our tests on 61 crystals, our DFT code and VASP agreed within 0.05 eV on a centre and 1 point on a share nine times in ten, but another choice of orbitals often changes a share by 10 to 60% of itself, and typically moves a centre by 0.1 eV, or by 0.3 for an early metal's d and 0.7 for a metal's p."}, "notes": ["Our DFT code projects the states on free atoms' orbitals, made orthogonal by Löwdin's method, and our own script averages over energy, so counts and shares are approximate.", "A shell's centre is the mean energy of the middle 80% of its filled states, over all its element's atoms, and its marks are the means around their 10% and 90% points. Its count includes its share of the bonds, so a formally empty shell has one too.", "What a shell has below the lowest energy that is counted, as in the 2s bands of N, O and F, is left out, so its count can be short.", "Energies are from the valence-band top, and states are counted down to −12 eV. A shell may have gaps between its marks, so its centre is a mean and needn't be a level. Weight in a distant band can pull a mark far out, and the centre too.", "The shares of the highest filled and the lowest empty state are means over any states that are degenerate with them. Those within 0.3 eV can differ, since a flatter band nearby can outweigh that state.", "The rest of the states lies in shells that aren't named, such as most elements' outer s, or in no orbital, as between the atoms. Most metals' empty p shells aren't projected on, so their neighbours' counts and shares take in part of that weight.", "The empty d shell of Ca is projected on for the shares, and not for the counts.", "The d shell of Ca is wide enough to take in part of the neighbours' states, so its weight in the filled states can be too high.", "These states are calculated without spin–orbit coupling, which would split W 5d.", "The remaining notes are on the crystal's structure and ground state.", "In a wide-gap oxide of Ti, V, Nb, Ta, Mo or W, the gap in r²SCAN is typically 0 to 15% below the measured edge of absorption, by our tests."], "caution": "The crystal's structure or ground state is in some doubt; see the notes after the results.", "structure": {"cell": {"a": 7.153, "b": 5.38, "c": 10.521}, "sites": [["Ca", "4c", 0.001, 0.25, 0.2317], ["Ca", "4c", 0.1579, 0.25, 0.5799], ["W", "4c", 0.1886, 0.25, 0.9384], ["O", "4a", 0, 0, 0], ["O", "4c", 0.062, 0.25, 0.7858], ["O", "4c", 0.2712, 0.25, 0.1181], ["O", "8d", 0.1469, 0.4996, 0.3985]], "relaxed_in": "r²SCAN", "starting_structure": "a calculated one from the Alexandria database"}, "values": {"filled_shells": {"W 5d": {"electrons_per_atom": 3.1, "centre_eV": -4.29, "lower_mark_eV": -5.3, "upper_mark_eV": -3.1}, "O 2p": {"electrons_per_atom": 5.0, "centre_eV": -2.18, "lower_mark_eV": -4.7, "upper_mark_eV": -0.5}}, "shares_within_0.3_eV_of_the_valence_band_top_percent": {"O 2p": 96, "Ca 3d": 3, "the rest": 1}, "shares_within_0.3_eV_of_the_conduction_band_bottom_percent": {"W 5d": 66, "O 2p": 26, "Ca 3d": 4, "the rest": 3}, "shares_of_the_highest_filled_state_percent": {"O 2p": 99, "the rest": 1}, "shares_of_the_lowest_empty_state_percent": {"W 5d": 66, "O 2p": 23, "Ca 3d": 8, "the rest": 3}}, "ground_state": {"method": "r²SCAN", "program": "our DFT code", "energy_above_hull_meV_per_atom": 68, "magnetic_order": "none"}, "notes_on_the_results": {"notes": ["The remaining notes are on the crystal's structure and ground state.", "Another structure of this formula, one from the Materials Project in space group P2_1/c, lies 27 meV per atom below the crystal."]}, "run_times": {"this_property": ["Our DFT code, r²SCAN single point with density of states, 2 runs (32 atoms, 60 k-points, 528-point k-mesh for the density of states): 52 to 54 s each on 16 vCPUs (AMD EPYC).", "Of these, the runs added for the analysis of the shells (methods run: r²SCAN) used 14 vCPU-minutes.", "Of these, the runs added for the analysis of the band edges (methods run: r²SCAN) used 14 vCPU-minutes.", "A calculation may also rest on runs that weren't added for it."]}}